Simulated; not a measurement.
{"formula": "MoS2", "space_group": "R3m", "property": "a dopant's or impurity's charge states, levels and formation energy", "of": {"defect": "Ge on Mo's site"}, "series": ["Guests on Mo's site in MoS2 (R3m)", "Ge on Mo's site in different crystals"], "results": {"r²SCAN+rVV10": {"method": {"name": "r²SCAN+rVV10 supercell at one k-point, searched from several starting structures in PBEsol, corrected for its size, and set against HSE06's band edges, with the energies of the states that are stable or nearly so from a larger supercell of 96 atoms at four k-points", "program": "VASP 6.6.1 for the supercells and the alignment of the band edges, and our DFT code for the host's permittivities, gap in HSE06 and competing phases, with our own scripts for the search, the relaxations and the size correction", "known_error": "As it's run here, against 16 measured levels of s and p elements on a site (12 in Si or Ge), this method was 0.09 eV off on average, or 7% of the gap (34% at worst), where guessing mid-gap is 31% off. That passed our mark. It gave no value for 2 more. The tests of the method as it's run here weren't blind: the calculation, and our rules for which values count, were refined after results on those cases had been seen, though nothing was fitted to them. Formation energies were checked only for 8 interstitial 3d metals in Si, and were 0.43 eV (16%) from measured ones on average, and mostly too low.", "formation_energies": "They are VASP's, all lowered by 0.07 eV, which is our DFT code's difference from it on single points at a charge of −2, each with its own elements. That is because VASP's PAW files here are lighter."}, "values": {"host_band_gap_in_HSE06_eV": 1.43, "stable_charges": [0, -1, -2], "transition_levels": [{"charges": "0/-1", "above_valence_band_eV": 0.26, "below_conduction_band_eV": 1.17}, {"charges": "-1/-2", "above_valence_band_eV": 0.64, "below_conduction_band_eV": 0.79}], "formation_energy_with_fermi_level_at_valence_band_top_eV": {"0": 3.57, "-1": 3.83, "-2": 4.47, "-3": 6.59}, "formation_energy_with_fermi_level_in_mid_gap_eV": 3.05, "growth_for_these_energies": {"favours_the_defect": "most", "chemical_potentials_from_elements_at_0_K_eV": {"Ge": 0.0, "Mo": -1.77}, "in_equilibrium_with": ["solid GeS₂ from the Materials Project"]}, "unpaired_electrons": {"0": 2, "-1": 1, "-2": 0}, "capture_of_a_carrier": {"check_of_the_relaxation_energy": {"method": "r²SCAN+rVV10 in VASP, on its own structures, corrected for each cell's size", "in_the_first_supercell_at_one_k_point_eV": 0.04, "in_96_atoms_with_four_k_points_eV": 0.01}, "charge_before": -1, "captures": "electron", "zero_phonon_line_eV": 0.79, "relaxation_energy_eV": 0.04, "mean_phonon_energy_meV": null, "huang_rhys_factor": null, "classical_barrier_to_nonradiative_capture_eV": null, "emission_peak_if_radiative_eV": 0.75, "emission_width_at_300_K_eV": 0.11}}, "bader_charges": {"method": "Bader's partition of r²SCAN+rVV10's density in our DFT code, on VASP's structures and spins, in units of e. They are usually much smaller than formal charges.", "by_the_cell's_charge": {"0": {"guest": 1.25, "atom_that_it_replaces": 1.33, "nearest_neighbours": [{"element": "S", "count": 6, "mean_charge": -0.67, "in_the_perfect_crystal": -0.66}]}, "−1": {"guest": 1.26, "atom_that_it_replaces": 1.33, "nearest_neighbours": [{"element": "S", "count": 6, "mean_charge": -0.7, "in_the_perfect_crystal": -0.66}]}, "−2": {"guest": 1.27, "atom_that_it_replaces": 1.33, "nearest_neighbours": [{"element": "S", "count": 6, "mean_charge": -0.72, "in_the_perfect_crystal": -0.66}]}}}, "second_code": {"method": "Our DFT code repeated the stable states in r²SCAN+rVV10 as single points on VASP's structures and spins, with its own PAW files and its own energies of the elements. It then searched each for a lower electronic state, with the spin free and the atoms held. The structures, the band edges, any change in a larger supercell and any hydrogen-like estimate are taken from the first calculation, so those aren't checked.", "levels_above_valence_band": {"(0/−1)": {"VASP_eV": 0.26, "dft_eV": 0.25, "difference_as_percent_of_the_gap": -0.7}, "(−1/−2)": {"VASP_eV": 0.64, "dft_eV": 0.62, "difference_as_percent_of_the_gap": -1.5}}, "formation_energy_from_the_elements_in_mid_gap": {"VASP_eV": 4.89, "dft_eV": 4.82, "difference_as_percent": -1.4}, "search_by_charge": {"0": "It found no state more than 0.05 eV lower.", "−1": "It found no state more than 0.05 eV lower.", "−2": "It found no state more than 0.05 eV lower."}}}, "HSE06": {"method": {"name": "HSE06 supercell at one k-point, with the atoms relaxed from where r²SCAN+rVV10 left them after a search in PBEsol, and corrected for its size, with r²SCAN+rVV10's changes of energy in a larger supercell of 96 atoms at four k-points", "program": "Our DFT code, after the semilocal runs in VASP 6.6.1, with our own scripts for the search, the relaxations and the size correction", "known_error": "As it's run here, against 18 measured levels of s and p elements on a site (13 in Si or Ge), this method was 0.08 eV off on average, or 9% of the gap (36% at worst), and mostly too high, where guessing mid-gap is 32% off. That passed our mark. The tests of the method as it's run here weren't blind: the calculation, and our rules for which values count, were refined after results on those cases had been seen, though nothing was fitted to them."}, "values": {"host_band_gap_eV": 1.3, "stable_charges": [0, -1, -2], "transition_levels": [{"charges": "0/-1", "above_valence_band_eV": 0.1, "below_conduction_band_eV": 1.2}, {"charges": "-1/-2", "above_valence_band_eV": 0.47, "below_conduction_band_eV": 0.82}], "capture_of_a_carrier": {"check_of_the_relaxation_energy": {"method": "r²SCAN+rVV10 in VASP, on its own structures, corrected for each cell's size", "in_the_first_supercell_at_one_k_point_eV": 0.04, "in_96_atoms_with_four_k_points_eV": 0.01}, "charge_before": -1, "captures": "electron", "zero_phonon_line_eV": 0.82, "relaxation_energy_eV": 0.05, "mean_phonon_energy_meV": null, "huang_rhys_factor": null, "classical_barrier_to_nonradiative_capture_eV": null, "emission_peak_if_radiative_eV": 0.77, "emission_width_at_300_K_eV": 0.12}}}, "DD-RSH-CAM": {"method": {"name": "DD-RSH-CAM supercell at one k-point, with the atoms relaxed from where r²SCAN+rVV10 left them after a search in PBEsol, and corrected for its size, with r²SCAN+rVV10's changes of energy in a larger supercell of 96 atoms at four k-points", "program": "Our DFT code, after the semilocal runs in VASP 6.6.1, with our own scripts for the search, the relaxations and the size correction", "known_error": "As it's run here, against 16 measured levels of s and p elements on a site (13 in Si or Ge), this method was 0.10 eV off on average, or 10% of the gap (42% at worst), and mostly too high, where guessing mid-gap is 31% off. That passed our mark. It gave no value for 2 more. The tests of the method as it's run here weren't blind: the calculation, and our rules for which values count, were refined after results on those cases had been seen, though nothing was fitted to them."}, "values": {"host_band_gap_eV": 1.32, "stable_charges": [0, -1, -2], "transition_levels": [{"charges": "0/-1", "above_valence_band_eV": 0.14, "below_conduction_band_eV": 1.18}, {"charges": "-1/-2", "above_valence_band_eV": 0.48, "below_conduction_band_eV": 0.84}], "capture_of_a_carrier": {"check_of_the_relaxation_energy": {"method": "r²SCAN+rVV10 in VASP, on its own structures, corrected for each cell's size", "in_the_first_supercell_at_one_k_point_eV": 0.04, "in_96_atoms_with_four_k_points_eV": 0.01}, "charge_before": -1, "captures": "electron", "zero_phonon_line_eV": 0.84, "relaxation_energy_eV": 0.03, "mean_phonon_energy_meV": null, "huang_rhys_factor": null, "classical_barrier_to_nonradiative_capture_eV": null, "emission_peak_if_radiative_eV": 0.8, "emission_width_at_300_K_eV": 0.1}}}}, "agreement": "The functionals r²SCAN+rVV10, HSE06 and DD-RSH-CAM agree that this defect can turn negative (an acceptor level), and that it is stable at a charge of 0, −1 and −2. A level counts here however deep it is, and needn't dope the crystal. Of the levels that can be compared, (0/−1) differs most: r²SCAN+rVV10, HSE06 and DD-RSH-CAM put it 18%, 8% and 11% of the way up their gaps, and differ by 10% of the gap. These results aren't independent: the hybrids start from r²SCAN+rVV10's structures and spins, or from each other's, and try no other charge, and r²SCAN+rVV10 takes HSE06's band edges.", "formation_energy_from_the_elements_in_mid_gap": {"about": "The guest comes from its element at 0 K, and any atom that it replaces returns to its own, so no compound limits their chemical potentials. The Fermi level is in the middle of HSE06's gap, and each method has its own lowest charge there. The elements have r²SCAN's structures and magnetic orders in each method, but for weak moments and moves worth under 0.05 eV, and any change that r²SCAN found in a larger supercell is added in each. Unless it's noted otherwise, the r²SCAN and rev-vdW-DF2 values are VASP's, shifted by our DFT code's difference from it on single points in r²SCAN. The HSE06 value comes from the same code and supercells as its levels, with no dispersion forces. The rev-vdW-DF2 value comes from single points in VASP on r²SCAN's structures and spins, at each charge within 0.5 eV of the lowest in r²SCAN. HSE06's and rev-vdW-DF2's formation energies haven't been checked against measurements. HSE06's value rests on elemental Mo, and a hybrid is poorly suited to a metal with partly filled d bands.", "r²SCAN+rVV10": {"program": "VASP, shifted towards our DFT code", "charge": -2, "energy_eV": 4.82}, "HSE06": {"program": "our DFT code", "charge": -2, "energy_eV": 4.75, "by_charge_with_fermi_level_at_valence_band_top_eV": {"0": 5.48, "−1": 5.58, "−2": 6.05}}, "rev-vdW-DF2": {"program": "VASP, shifted towards our DFT code", "charge": -2, "energy_eV": 4.49}, "agreement": {"on_the_sign": "they agree", "spread_eV": 0.33, "spread_as_percent_of_the_mean_size": 7}}, "explaining_quantities": {"about": "These are for the first supercell, and the charges that came out stable, except those whose energy is only an estimate. Each functional relaxes from the last one's structure, and stops once it's predicted to gain under 8 meV more (16 in r²SCAN, after its first step), so distances may be a few hundredths of an Å off its own minimum, or still the last one's. One k-point can split bonds that should be equal, by as much as 6% for a soft centre in a narrow gap, and so a splitting of that size doesn't show a real distortion. A guest's move off its site may be false too. Orbitals are Kohn–Sham ones at the supercell's one k-point, which misses the band edges, and count from that functional's own valence-band top with no correction for the cell's charge, so they aren't transition levels. The nearest atoms needn't all be bonded.", "host_band_edges_on_r²SCAN+rVV10's_structure_with_the_mean_potentials_aligned": {"r²SCAN+rVV10": {"valence_band_top_eV": 0.0, "conduction_band_bottom_eV": 1.03}, "HSE06": {"valence_band_top_eV": -0.29, "conduction_band_bottom_eV": 1.14}}, "host_static_permittivity_in_r²SCAN_principal_values": [5.9, 14.9, 14.9], "r²SCAN+rVV10": {"moments_and_shares": "within VASP's atomic spheres", "nearest_atoms_of_the_replaced_atom_Å": {"S": [2.4, 2.4, 2.4, 2.4, 2.4, 2.4]}, "by_charge": {"0": {"nearest_atoms_Å": {"S": [2.42, 2.42, 2.42, 2.42, 2.45, 2.46]}, "guest_off_its_site_Å": 0.02, "largest_move_of_a_host_atom_Å": 0.11, "the_cell's_moment_μB": 2, "moment_on_the_guest_μB": 0.01, "highest_filled_orbital": {"eV": -0.42, "percent_on_the_guest": 1}, "lowest_empty_orbital": {"eV": -0.06, "percent_on_the_guest": 1}}, "-1": {"nearest_atoms_Å": {"S": [2.41, 2.42, 2.42, 2.42, 2.44, 2.45]}, "guest_off_its_site_Å": 0.0, "largest_move_of_a_host_atom_Å": 0.11, "the_cell's_moment_μB": 1, "moment_on_the_guest_μB": 0.0, "highest_filled_orbital": {"eV": -0.27, "percent_on_the_guest": 1}, "lowest_empty_orbital": {"eV": 0.0, "percent_on_the_guest": 2}}, "-2": {"nearest_atoms_Å": {"S": [2.42, 2.42, 2.42, 2.42, 2.42, 2.42]}, "guest_off_its_site_Å": 0.01, "largest_move_of_a_host_atom_Å": 0.09, "the_cell's_moment_μB": 0, "highest_filled_orbital": {"eV": -0.17, "percent_on_the_guest": 2}, "lowest_empty_orbital": {"eV": 1.01, "percent_on_the_guest": 11}}}}, "HSE06": {"moments_and_shares": "Hirshfeld's and Voronoi's, in our DFT code", "nearest_atoms_of_the_replaced_atom_Å": {"S": [2.39, 2.39, 2.39, 2.39, 2.39, 2.39]}, "by_charge": {"0": {"nearest_atoms_Å": {"S": [2.4, 2.4, 2.4, 2.4, 2.45, 2.45]}, "guest_off_its_site_Å": 0.01, "largest_move_of_a_host_atom_Å": 0.12, "the_cell's_moment_μB": 2, "moment_on_the_guest_μB": 0.06, "highest_filled_orbital": {"eV": -0.51, "percent_on_the_guest": 2}, "lowest_empty_orbital": {"eV": 0.33, "percent_on_the_guest": 2}}, "-1": {"nearest_atoms_Å": {"S": [2.38, 2.39, 2.4, 2.41, 2.44, 2.44]}, "guest_off_its_site_Å": 0.01, "largest_move_of_a_host_atom_Å": 0.12, "the_cell's_moment_μB": 1, "moment_on_the_guest_μB": 0.03, "highest_filled_orbital": {"eV": -0.37, "percent_on_the_guest": 2}, "lowest_empty_orbital": {"eV": 0.38, "percent_on_the_guest": 4}}, "-2": {"nearest_atoms_Å": {"S": [2.4, 2.4, 2.4, 2.4, 2.41, 2.41]}, "guest_off_its_site_Å": 0.0, "largest_move_of_a_host_atom_Å": 0.09, "the_cell's_moment_μB": 0, "highest_filled_orbital": {"eV": -0.27, "percent_on_the_guest": 3}, "lowest_empty_orbital": {"eV": 1.51, "percent_on_the_guest": 8}}}}, "DD-RSH-CAM": {"moments_and_shares": "Hirshfeld's and Voronoi's, in our DFT code", "nearest_atoms_of_the_replaced_atom_Å": {"S": [2.39, 2.39, 2.39, 2.39, 2.39, 2.39]}, "by_charge": {"0": {"nearest_atoms_Å": {"S": [2.4, 2.4, 2.4, 2.41, 2.45, 2.46]}, "guest_off_its_site_Å": 0.01, "largest_move_of_a_host_atom_Å": 0.12, "the_cell's_moment_μB": 2, "moment_on_the_guest_μB": 0.06, "highest_filled_orbital": {"eV": -0.5, "percent_on_the_guest": 2}, "lowest_empty_orbital": {"eV": 0.35, "percent_on_the_guest": 2}}, "-1": {"no_atom_moved_in_this_functional": true, "nearest_atoms_Å": {"S": [2.4, 2.4, 2.41, 2.41, 2.43, 2.43]}, "guest_off_its_site_Å": 0.0, "largest_move_of_a_host_atom_Å": 0.11, "the_cell's_moment_μB": 1, "moment_on_the_guest_μB": 0.02, "highest_filled_orbital": {"eV": -0.34, "percent_on_the_guest": 2}, "lowest_empty_orbital": {"eV": 0.34, "percent_on_the_guest": 3}}, "-2": {"no_atom_moved_in_this_functional": true, "nearest_atoms_Å": {"S": [2.4, 2.41, 2.41, 2.41, 2.41, 2.41]}, "guest_off_its_site_Å": 0.01, "largest_move_of_a_host_atom_Å": 0.09, "the_cell's_moment_μB": 0, "highest_filled_orbital": {"eV": -0.25, "percent_on_the_guest": 3}, "lowest_empty_orbital": {"eV": 1.49, "percent_on_the_guest": 8}}}}}, "structure": {"host": {"relaxed_in": "r²SCAN+rVV10", "relaxed_by": "our DFT code", "cell": {"a": 3.175, "c": 18.585}, "sites": [["Mo", "3a", 0, 0, 0], ["S", "3a", 0, 0, 0.2497], ["S", "3a", 0, 0, 0.417]], "starting_structure": "a measured one from the Crystallography Open Database"}, "defect_in_r²SCAN+rVV10": {"supercell_vectors_Å": [[6.351, -3.667, -6.195], [0.0, 7.333, -6.195], [6.351, 3.667, 6.195]], "the_16_nearest_atoms_from_the_guest_by_charge_Å": {"0": [["S", -1.61, -0.97, -1.52], ["S", 1.61, -0.97, -1.52], ["S", 1.61, -0.97, 1.52], ["S", -1.61, -0.98, 1.52], ["S", 0.0, 1.92, 1.53], ["S", 0.0, 1.92, -1.54], ["Mo", -3.26, -0.05, 0.0], ["Mo", 3.26, -0.05, 0.0], ["Mo", -1.61, 2.84, 0.0], ["Mo", 1.61, 2.84, 0.0], ["Mo", 1.63, -2.85, 0.0], ["Mo", -1.63, -2.85, 0.0], ["S", -3.16, 1.81, 1.54], ["S", 3.16, 1.81, -1.54], ["S", 3.16, 1.81, 1.54], ["S", -3.16, 1.81, -1.54]], "-1": [["S", 1.62, -0.96, -1.51], ["S", -1.62, -0.97, -1.51], ["S", 1.62, -0.97, 1.51], ["S", -1.62, -0.97, 1.51], ["S", 0.0, 1.91, 1.52], ["S", 0.0, 1.92, -1.52], ["Mo", -1.61, 2.83, 0.0], ["Mo", 1.62, 2.83, 0.0], ["Mo", 3.26, 0.0, 0.0], ["Mo", -3.26, -0.01, 0.0], ["Mo", 1.66, -2.83, 0.0], ["Mo", -1.66, -2.83, 0.0], ["S", -3.17, 1.83, -1.54], ["S", 0.0, -3.66, 1.54], ["S", -3.17, 1.83, 1.55], ["S", 0.0, -3.67, -1.53]], "-2": [["S", 1.63, -0.95, -1.51], ["S", -1.63, -0.96, -1.51], ["S", 1.63, -0.96, 1.51], ["S", -1.63, -0.96, 1.51], ["S", 0.0, 1.89, -1.51], ["S", 0.0, 1.89, 1.51], ["Mo", -1.62, 2.82, 0.0], ["Mo", -3.26, -0.01, 0.0], ["Mo", 3.26, -0.02, 0.0], ["Mo", 1.62, 2.82, 0.0], ["Mo", 1.64, -2.83, 0.0], ["Mo", -1.64, -2.83, 0.0], ["S", 3.18, 1.83, -1.54], ["S", -3.18, 1.83, -1.54], ["S", -3.18, 1.83, 1.55], ["S", 3.18, 1.83, 1.55]]}}}, "notes": {"on all the methods": ["Charges from +2 to −4 were calculated, in a supercell of 48 atoms whose images lie 9.6 Å apart. There, at one mean-value k-point, away from Γ, VASP relaxed 49 defect structures with PBEsol, and then, with r²SCAN+rVV10, the best at each charge that the defect held. A relaxation stops, often at its first step in the second functional, once it is predicted to gain under 4 meV more in the first or 8 meV in the second (16 after its first step), and that gain is counted. One that runs out of steps may have up to 50 meV left. The size correction (after Kumagai and Oba) uses a static permittivity of 5.9 to 14.9 by axis. That correction takes the crystal as uniform, and served for the search's comparisons of sites, structures and spins in PBEsol and r²SCAN+rVV10, and for relaxation energies. For the formation energies and levels it was then replaced, in each functional and supercell, by a like correction for a Gaussian charge in a stack of dielectric slabs, one for each layer, with 0.7 Å of vacuum between them and the same overall permittivities. That includes a dipole across the nearest gap between layers, whose size was matched to the far atoms' potentials. None of the tests against measurements used the slabs. Of the structures in PBEsol, 16 began from random distortions, at charges of +1, 0, −1 and −2. Where PBEsol left other forms near the best there, the lowest few were relaxed in r²SCAN+rVV10 too. That stage found no clearly lower state that is counted.", "Each layer's mean position in its plane was held, since in a supercell one defect can make whole layers slide, as it couldn't in a large crystal.", "An electron that might trap itself beside it wasn't sought.", "Only the nearest neighbours are listed, so longer bonds may be left out.", "Every value leaves out spin–orbit coupling, which in r²SCAN+rVV10 narrows the host's gap by 0.03 eV (3%).", "The host was relaxed with its symmetry kept. On a coarser k-mesh that both codes took, VASP's gap with the supercell's PAW files differs from our DFT code's in HSE06 by +0.014 eV (+1.0%), and in DD-RSH-CAM by +0.005 eV (+0.4%).", "DD-RSH-CAM's share of exact exchange comes from the electronic permittivity in r²SCAN, and wasn't made self-consistent. Fitted to the screening in the random-phase approximation on r²SCAN's bands, its inverse range is 1.39 Å⁻¹.", "The search can still miss a lower structure. In 91 settled defects of a random sample, twelve further random starting structures at each charge that they held lowered the least energy at some Fermi level by over 0.1 eV in 11, in r²SCAN's first supercell. The median of those falls was 0.4 eV (17% of the gap), and the largest 1.9 eV. Counting unstable charges too, 27 of 424 states fell by over 0.1 eV. This record's values include no such further random structures.", "To scale any error here, 0.1 eV is 7% of this crystal's gap in HSE06. The tests and other runs of ours that the methods' notes cite mostly used earlier builds of the programs."], "on r²SCAN+rVV10": ["Aligned by the mean electrostatic potential, HSE06's valence-band top lies 0.29 eV below r²SCAN+rVV10's, and its conduction-band bottom 0.11 eV above r²SCAN+rVV10's, whose gap is 1.03 eV with the supercell's settings. Unless it is said below, a deep level stays put while those edges move, so its depth changes by that edge's shift.", "With r²SCAN+rVV10, VASP also relaxed the states that are stable or nearly so in a larger supercell, of 96 atoms whose images lie 12.7 Å apart, and corrected them likewise. That changed their energies by +0.11 eV at +1, +0.17 eV at 0, +0.14 eV at −1 and +0.13 eV at −2. In that cell they and the perfect crystal were last relaxed with four k-points in place of one, which by itself changed their energies by up to 0.13 eV. But at +1 the run with four can't be used, as it didn't finish, moved the far atoms too or brought one of the defect's levels into a band. So the energy there is less sure, and takes that change from the nearest charge that has its own. The results include those changes, while the structures and the relaxation that follows a capture are the first cell's. Any other charge takes the change of the nearest one that was repeated. Counting from the valence-band top, the first cell alone gave (0/−1) at 0.29 eV; (−1/−2) at 0.65 eV. A still larger cell might move the formation energy by up to as much again, either way.", "No positive state was found to be stable in the gap (though the crossing (+1/0) lies only 0.09 eV inside the valence band).", "At a charge of 0, with two unpaired electrons and 78% of the atoms' spin on four Mo, it has 6 S at 2.42 to 2.46 Å, where Mo had 6 S at 2.40 Å. At a charge of −1, with one unpaired electron and 61% of the atoms' spin on two Mo, it has 6 S at 2.41 to 2.45 Å, where Mo had 6 S at 2.40 Å. At a charge of −2, it has 6 S at 2.42 Å, where Mo had 6 S at 2.40 Å.", "At a charge of −1 the defect can capture an electron from the conduction-band bottom, which frees 0.79 eV. The atoms then move, by 0.5 amu^½ Å in mass-weighted distance, and give 0.04 eV to phonons, so the emission peaks at 0.75 eV. They relax too little within the cell for the phonons' energy to be told from noise, but by a classical estimate the band is 0.11 eV wide at half its height at 300 K. As it came, that energy is 35 meV, for a Huang–Rhys factor of 1.1, which is only for information. The two states' parabolas cross 3.5 eV up, which is the classical barrier to capture without light. Any error in HSE06's gap passes into these energies. With so little relaxation the barrier can't be told from noise either. In our tests of an earlier version of this method in GaN, emission peaks were 0.15 to 0.9 eV too low, or 4 to 26% of its gap.", "These numbers aren't settled, and are only for information. With the Fermi level at the valence-band top, the formation energy came out at 3.67 eV at a charge of +1.", "With the Fermi level at the valence-band top, the formation energy is 4.87 eV at a charge of +2 and 9.00 eV at −4. By these runs those charges are never stable, and in a larger cell the defect may not keep them.", "At a charge of −3, where it isn't stable, the last carriers may be the band's own, which only so small a cell holds near the defect. The size correction reaches 1.7 eV in the first supercell, so the energy at a charge of −3 is less sure.", "The chemical potentials rest on energies at 0 K in r²SCAN+rVV10, by our DFT code, of the elements, the host and any competing phases, each relaxed within its symmetry and searched for lower magnetic states in small cells. Those phases were picked from lists of known and predicted crystals by earlier calculations and learned potentials' estimates, so one may have been missed. Unmeasured cells that seem to be only the host with a little of the guest weren't counted.", "The formation energy depends only on the difference between the two chemical potentials, and other pairs may give the same."], "on HSE06": ["Our DFT code then relaxed the perfect cell and eight of the defect's structures in HSE06, on the same lattice but without dispersion forces. The perfect cell's atoms moved by up to 0.02 Å, which gained 0.12 eV, and the defect's structures were given the same moves beforehand. The valence-band top and the gap of 1.30 eV are HSE06's by our DFT code for the crystal's own cell, whose atoms were relaxed likewise, but on a k-mesh and with its symmetry kept. That narrowed the gap by 0.13 eV.", "At each structure's end our DFT code searched for a lower electronic state, with the net spin free. The atoms were held in that search, so it can miss a state that is lower only once they have moved. For the states that count it found none more than 0.03 eV lower.", "With r²SCAN+rVV10, VASP also relaxed the states that are stable or nearly so in a larger supercell, of 96 atoms whose images lie 12.7 Å apart, and corrected them likewise. That changed their energies by +0.11 eV at +1, +0.17 eV at 0, +0.14 eV at −1 and +0.13 eV at −2. In that cell they and the perfect crystal were last relaxed with four k-points in place of one, which by itself changed their energies by up to 0.13 eV. But at +1 the run with four can't be used, as it didn't finish, moved the far atoms too or brought one of the defect's levels into a band. So the energy there is less sure, and takes that change from the nearest charge that has its own. HSE06 wasn't run in that cell, and its energies at those charges are given the same changes. Any other charge takes the change of the nearest one that was repeated.", "As the Fermi level rises through the gap, the defect's charge goes from 0 to −1, then −2. (0/−1) lies 0.10 eV above the valence-band top and 1.20 eV below the conduction-band bottom. (−1/−2) lies 0.47 eV above the valence-band top and 0.82 eV below the conduction-band bottom. No positive state was found to be stable in the gap (though the crossing (+1/0) lies only 0.25 eV inside the valence band).", "Counting from the valence-band top, the study from r²SCAN+rVV10's energies, in HSE06's gap of 1.43 eV on r²SCAN's structure, has (0/−1) at 0.26 eV; (−1/−2) at 0.64 eV.", "At a charge of 0, with two unpaired electrons and 75% of the atoms' spin on four Mo, it has 6 S at 2.40 to 2.45 Å, where Mo had 6 S at 2.39 Å. At a charge of −1, with one unpaired electron and 53% of the atoms' spin on two Mo, it has 6 S at 2.38 to 2.44 Å, where Mo had 6 S at 2.39 Å. At a charge of −2, it has 6 S at 2.40 Å, where Mo had 6 S at 2.39 Å.", "The defect's own relaxation in HSE06 gained 0.04 eV at +2, 0.00 eV at +1, 0.01 eV at 0, 0.03 eV at −1, 0.01 eV at −2, 0.00 eV at −3 and 0.01 eV at −4.", "At a charge of −1 the defect can capture an electron from the conduction-band bottom, which frees 0.82 eV. The atoms then move, by 0.8 amu^½ Å in mass-weighted distance, and give 0.05 eV to phonons, so the emission peaks at 0.77 eV. They relax too little within the cell for the phonons' energy to be told from noise, but by a classical estimate the band is 0.12 eV wide at half its height at 300 K. As it came, that energy is 35 meV, for a Huang–Rhys factor of 1.5, which is only for information. The two states' parabolas cross 2.9 eV up, which is the classical barrier to capture without light. Any error in HSE06's gap passes into these energies. With so little relaxation the barrier can't be told from noise either. This hybrid's light, as it's calculated here, wasn't checked against measurement."], "on DD-RSH-CAM": ["Our DFT code then relaxed the perfect cell and eight of the defect's structures in DD-RSH-CAM, on the same lattice but without dispersion forces. The perfect cell's atoms moved by up to 0.02 Å, which gained 0.13 eV, and the defect's structures were given the same moves beforehand. The valence-band top and the gap of 1.32 eV are DD-RSH-CAM's by our DFT code for the crystal's own cell, whose atoms were relaxed likewise, but on a k-mesh and with its symmetry kept. That narrowed the gap by 0.13 eV. DD-RSH-CAM's share of exact exchange falls from 100% at short range to 8% at long range, which is the inverse of the crystal's electronic permittivity, and is half way between at 0.3 Å. Where a band edge is made of d levels whose shell isn't full, DD-RSH-CAM's gap can be far too wide: by 1 to 3 eV in the monoxides from MnO to NiO (Liu et al., 2020, J. Phys.: Condens. Matter 32, 015502). In our tests it is 0.7 eV too wide in TiO₂, whose shell is empty, and in LiCoO₂, whose cobalt has no moment, it is 6.5 eV where HSE06 gives 4.2.", "At each structure's end our DFT code searched for a lower electronic state, with the net spin free. The atoms were held in that search, so it can miss a state that is lower only once they have moved. At a charge of −4 that search didn't finish.", "With r²SCAN+rVV10, VASP also relaxed the states that are stable or nearly so in a larger supercell, of 96 atoms whose images lie 12.7 Å apart, and corrected them likewise. That changed their energies by +0.11 eV at +1, +0.17 eV at 0, +0.14 eV at −1 and +0.13 eV at −2. In that cell they and the perfect crystal were last relaxed with four k-points in place of one, which by itself changed their energies by up to 0.13 eV. But at +1 the run with four can't be used, as it didn't finish, moved the far atoms too or brought one of the defect's levels into a band. So the energy there is less sure, and takes that change from the nearest charge that has its own. DD-RSH-CAM wasn't run in that cell, and its energies at those charges are given the same changes. Any other charge takes the change of the nearest one that was repeated.", "As the Fermi level rises through the gap, the defect's charge goes from 0 to −1, then −2. (0/−1) lies 0.14 eV above the valence-band top and 1.18 eV below the conduction-band bottom. (−1/−2) lies 0.48 eV above the valence-band top and 0.84 eV below the conduction-band bottom. No positive state was found to be stable in the gap (though the crossing (+1/0) lies only 0.22 eV inside the valence band).", "Counting from the valence-band top, the study from r²SCAN+rVV10's energies, in HSE06's gap of 1.4 eV, has (0/−1) at 0.26 eV; (−1/−2) at 0.64 eV. That puts (0/−1) 1.17 eV and (−1/−2) 0.79 eV below HSE06's conduction-band bottom.", "At a charge of 0, with two unpaired electrons and 76% of the atoms' spin on four Mo, it has 6 S at 2.40 to 2.46 Å, where Mo had 6 S at 2.39 Å. At a charge of −1, with one unpaired electron and 57% of the atoms' spin on two Mo, it has 6 S at 2.40 to 2.43 Å, where Mo had 6 S at 2.39 Å. At a charge of −2, it has 6 S at 2.41 Å, where Mo had 6 S at 2.39 Å.", "The defect's own relaxation in DD-RSH-CAM gained 0.03 eV at +2, 0.00 eV at +1, 0.01 eV at 0, 0.00 eV at −1, 0.00 eV at −2, 0.00 eV at −3 and 0.00 eV at −4.", "At a charge of −1 the defect can capture an electron from the conduction-band bottom, which frees 0.84 eV. The atoms then move, by 0.5 amu^½ Å in mass-weighted distance, and give 0.03 eV to phonons, so the emission peaks at 0.80 eV. They relax too little within the cell for the phonons' energy to be told from noise, but by a classical estimate the band is 0.10 eV wide at half its height at 300 K. As it came, that energy is 38 meV, for a Huang–Rhys factor of 0.9, which is only for information. The two states' parabolas cross 4.7 eV up, which is the classical barrier to capture without light. Any error in DD-RSH-CAM's gap passes into these energies. With so little relaxation the barrier can't be told from noise either. This hybrid's light, as it's calculated here, wasn't checked against measurement."]}, "run_times": ["HSE06 single point, with a search for lower states, in our DFT code, 2 runs (48 atoms): 113 to 139 s each on 8 vCPUs (AMD EPYC, Intel Xeon).", "HSE06 relaxation, with a search for lower states, in our DFT code, 9 runs (48 atoms): 68 to 1,775 s each on 8 vCPUs (AMD EPYC, Intel Xeon).", "HSE06 band edges of the host in our DFT code (3 atoms): 7 s on 16 vCPUs (AMD EPYC).", "HSE06 relaxation of the host's own cell in our DFT code (3 atoms): 12 s on 8 vCPUs (AMD EPYC).", "HSE06 band edges of the host in our DFT code (3 atoms): 26 s on 8 vCPUs (Intel Xeon).", "DD-RSH-CAM single point, with a search for lower states, in our DFT code, 2 runs (48 atoms): 103 to 165 s each on 8 vCPUs (AMD EPYC, Intel Xeon).", "DD-RSH-CAM relaxation, with a search for lower states, in our DFT code, 9 runs (48 atoms): 103 to 2,743 s each on 8 vCPUs (AMD EPYC, Intel Xeon).", "DD-RSH-CAM band edges of the host in our DFT code (3 atoms): 7 s on 16 vCPUs (AMD EPYC).", "DD-RSH-CAM relaxation of the host's own cell in our DFT code (3 atoms): 15 s on 8 vCPUs (Intel Xeon).", "DD-RSH-CAM band edges of the host in our DFT code (3 atoms): 17 s on 8 vCPUs (Intel Xeon).", "HSE06 single point of a reference in our DFT code, 2 runs (1 to 2 atoms): 11 to 16 s each on 8 vCPUs (AMD EPYC).", "r²SCAN+rVV10 single point, with a search for lower states, in our DFT code, 4 runs (48 atoms): 57 to 239 s each on 8 vCPUs (AMD EPYC, Intel Xeon).", "r²SCAN+rVV10 single point of a reference in our DFT code, 2 runs (1 to 2 atoms): 3 to 4 s each on 8 vCPUs (AMD EPYC)."]}